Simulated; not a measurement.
{"formula": "Tm(NO3)3", "space_group": "P2_1/c", "property": "electric field gradients and quadrupole couplings", "method": {"name": "r²SCAN+rVV10", "program": "our DFT code", "known_error": "In our tests on 74 crystals, 83 quadrupole couplings of various elements lay typically 10% from the measured ones, and within 25% four times in five, though small ones can be far off."}, "notes": ["The gradients are for atoms at rest. Vzz is the tensor's principal value of largest size. A coupling is the size of eQVzz/h, for the isotope's tabulated quadrupole moment Q (Stone, IAEA, INDC(NDS)-0833, 2021). A site's number counts its element's sites in the structure's order.", "Any hyperfine field from the 4f moments of Tm is left out.", "The remaining notes are on the crystal's structure and ground state.", "Tm is calculated as trivalent, with its 4f electrons held in the core, so their moment and levels are left out. Its PAW file is pslibrary's, regenerated with an added f projector that was set by agreement with VASP.", "Tm's empty 4f level may really lie below the conduction band, and narrow the gap.", "The gap in r²SCAN+rVV10 is usually too narrow, unless a real 4f level lies inside it."], "caution": "Some of these results are doubtful; see the notes after them.", "structure": {"cell": {"a": 10.823, "b": 6.004, "c": 9.417, "beta": 92.86}, "sites": [["Tm", "4e", 0.2362, 0.1784, 0.211], ["N", "4e", 0.0093, 0.1121, 0.6731], ["N", "4e", 0.2875, 0.73, 0.1965], ["N", "4e", 0.3842, 0.2158, 0.9705], ["O", "4e", 0.0496, 0.2591, 0.0813], ["O", "4e", 0.0804, 0.0687, 0.7796], ["O", "4e", 0.096, 0.5331, 0.8413], ["O", "4e", 0.22, 0.6768, 0.6014], ["O", "4e", 0.2649, 0.2339, 0.9547], ["O", "4e", 0.3132, 0.5291, 0.1893], ["O", "4e", 0.33, 0.6538, 0.7975], ["O", "4e", 0.4252, 0.1526, 0.0892], ["O", "4e", 0.4463, 0.2375, 0.3703]], "relaxed_in": "r²SCAN+rVV10", "starting_structure": "a calculated one from the Materials Project"}, "values": {"sites": {"Tm": {"Vzz_1e21_V_per_m2": null}, "N1": {"Vzz_1e21_V_per_m2": -0.61, "asymmetry": 0.95, "Vzz_axis": "at 87° to its shortest bond (to O)", "isotope": "14N", "quadrupole_coupling_size_MHz": 0.302, "highest_NQR_line_MHz": 0.299}, "N2": {"Vzz_1e21_V_per_m2": 0.78, "asymmetry": 0.9, "Vzz_axis": "at 13° to its shortest bond (to O)", "isotope": "14N", "quadrupole_coupling_size_MHz": 0.383, "highest_NQR_line_MHz": 0.373}, "N3": {"Vzz_1e21_V_per_m2": 0.94, "asymmetry": 0.4, "Vzz_axis": "towards a neighbouring O", "isotope": "14N", "quadrupole_coupling_size_MHz": 0.465, "highest_NQR_line_MHz": 0.395}, "O1": {"Vzz_1e21_V_per_m2": 21.0, "asymmetry": 0.67, "isotope": "17O", "quadrupole_coupling_size_MHz": 13.0, "highest_NQR_line_MHz": 3.63}, "O2": {"Vzz_1e21_V_per_m2": 21.2, "asymmetry": 0.66, "isotope": "17O", "quadrupole_coupling_size_MHz": 13.1, "highest_NQR_line_MHz": 3.68}, "O3": {"Vzz_1e21_V_per_m2": 21.2, "asymmetry": 0.77, "isotope": "17O", "quadrupole_coupling_size_MHz": 13.1, "highest_NQR_line_MHz": 3.6}, "O4": {"Vzz_1e21_V_per_m2": 21.0, "asymmetry": 0.69, "isotope": "17O", "quadrupole_coupling_size_MHz": 13.0, "highest_NQR_line_MHz": 3.62}, "O5": {"Vzz_1e21_V_per_m2": 21.5, "asymmetry": 0.29, "isotope": "17O", "quadrupole_coupling_size_MHz": 13.3, "highest_NQR_line_MHz": 3.94}, "O6": {"Vzz_1e21_V_per_m2": 21.8, "asymmetry": 0.78, "isotope": "17O", "quadrupole_coupling_size_MHz": 13.5, "highest_NQR_line_MHz": 3.7}, "O7": {"Vzz_1e21_V_per_m2": 20.7, "asymmetry": 0.73, "isotope": "17O", "quadrupole_coupling_size_MHz": 12.8, "highest_NQR_line_MHz": 3.54}, "O8": {"Vzz_1e21_V_per_m2": 20.5, "asymmetry": 0.74, "isotope": "17O", "quadrupole_coupling_size_MHz": 12.7, "highest_NQR_line_MHz": 3.51}, "O9": {"Vzz_1e21_V_per_m2": 19.4, "asymmetry": 0.99, "isotope": "17O", "quadrupole_coupling_size_MHz": 12.0, "highest_NQR_line_MHz": 3.18}}}, "ground_state": {"method": "r²SCAN+rVV10", "program": "our DFT code", "energy_above_hull_meV_per_atom": 0, "magnetic_order_without_4f_moments": "none"}, "notes_on_the_results": {"notes": ["In 10²¹ V/m², Vzz comes out as −8.52 (asymmetry 0.49) at Tm. That isn't given as a value, since the 4f electrons are frozen as a round shell, which leaves out their own gradient.", "By Löwdin's projections, N1's p orbital along the axis of Vzz holds 1.15 electrons, and the two across it 0.98 each on average; N2's p orbital along the axis of Vzz holds 0.99 electrons, and the two across it 1.06 each on average; N3's p orbital along the axis of Vzz holds 0.98 electrons, and the two across it 1.07 each on average. These counts move charge from anions to cations, so they compare only between sites with like neighbours, and to about 0.03 electron. In our tests an imbalance of under 0.2 electron followed the gradient poorly.", "Where the asymmetry is near 1, Vzz's sign and axis say little."]}, "run_times": {"this_property": ["Our DFT code, r²SCAN+rVV10 single point with electric field gradients (52 atoms, 72 k-points): 30 s on 16 vCPUs (AMD EPYC).", "Our DFT code, r²SCAN+rVV10 single point (52 atoms, 72 k-points): 51 s on 16 vCPUs (AMD EPYC).", "Together these used 22 vCPU-minutes."]}}